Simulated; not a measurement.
{"formula": "Cd2Ge2AsP3", "space_group": "C2", "property": "surface energy and band edges", "of": {"face": "(1 0 0)", "terminations": ["half a plane of AsP, with CdGe at 1.40 Å beneath it as cut", "half a plane of AsP, with CdGe at 1.40 Å beneath it as cut"]}, "method": {"name": "r²SCAN on a slab, with HSE06 for the band edges that are marked so", "program": "dft", "known_error": "In our tests on ten faces, ionisation energies were on average 0.4 eV off in HSE06 and 0.8 in r²SCAN, and up to 1.1 and 1.7 too low (MgO), and seven faces' affinities 0.3 and 0.4 eV off on average, and up to 0.9 and 1.2; the surface energy is untested."}, "notes": ["The cut leaves half of one plane on each side, and a face that ends in a whole plane can have very different values.", "The cut breaks 3.0 Cd–As (2.64 Å), 3.0 Cd–P (2.56 Å), 3.0 Ge–As (2.43 Å) and 3.0 Ge–P (2.34 Å) bonds per nm², for the two new faces together.", "The slab's two sides end in the same planes, but their atoms may lie differently, so its energy and stress are their means, and any pair of numbers has one for each.", "The slab is bare and stoichiometric. A learned potential (PET-OMat) chose its cut and starting positions, from which r²SCAN relaxed it, with its middle held. A reconstruction may have been missed."], "caution": "Some of these results are doubtful; see the notes after them.", "structure": {"cell": {"a": 12.357, "b": 5.797, "c": 5.834, "beta": 117.71}, "sites": [["Cd", "4c", 0.1293, 0, 0.8706], ["Ge", "4c", 0.1266, 0.4874, 0.3812], ["As", "2a", 0, 0.7151, 0], ["P", "2b", 0, 0.2738, 0.5], ["P", "4c", 0.2495, 0.2395, 0.2846]], "relaxed_in": "r²SCAN", "starting_structure": "a calculated one from the Open Quantum Materials Database", "slab": {"atoms": 64, "thickness_A": 21.9, "surface_cell": {"a": 5.83, "b": 11.59, "gamma": 90.0}}}, "values": {"mean_surface_energy_J_per_m2": 0.76, "ionisation_energy_eV": [5.32, 5.32], "electron_affinity_eV": [4.38, 4.38], "ionisation_energy_hse06_eV": [5.54, 5.54], "electron_affinity_hse06_eV": [4.19, 4.19], "mean_tensile_surface_stress_averaged_over_directions_N_per_m": 1.3, "outer_atoms_move_out_from_slab_middle_A": [{"P": 0.08, "As": 0.16}, {"P": 0.08, "As": 0.16}]}, "ground_state": {"method": "r²SCAN", "program": "dft", "energy_above_hull_meV_per_atom": 3, "magnetic_order": "none"}, "notes_on_the_results": {"notes": ["Relaxing forms new As–P bonds of 2.38 Å.", "It moves Ge atoms by up to 1.0 Å, so the values are of a face that has rearranged, and may no longer end as it was cut.", "Another cut of this face gives 0.81 J/m².", "The remaining notes are on the crystal's structure and ground state.", "At its size, the gap in r²SCAN is typically 20 to 40% too narrow, by our tests, and can be under half the real one."]}, "run_times": {"this_property": ["The learned potential PET-OMat, first guess at the structure, which DFT may not use (8 atoms): 10 s on 4 vCPUs (AMD EPYC).", "The learned potential PET-OMat, screening and relaxations of candidate slabs, 3 runs (at most 128 atoms): from 64 s (1 face) to 7.2 min (15 faces) on 16 vCPUs (AMD EPYC), summing to 9.4 min.", "r²SCAN single point, 35 runs: from 15 s (16 atoms, 105 k-points) to 5.1 min (64 atoms, 48 k-points, cell with vacuum) on 16 vCPUs, summing to 41 min.", "r²SCAN single point, 5 runs: from 17 s (8 atoms, 175 k-points) to 38 s (24 atoms, 9 k-points, cell with vacuum) on 4 vCPUs (AMD EPYC), summing to 2.5 min.", "r²SCAN relaxation in a fixed cell, 12 runs (cell with vacuum): from 35 s (24 atoms, 16 k-points, 5 steps) to 3.2 min (64 atoms, 12 k-points, 7 steps) on 16 vCPUs (AMD EPYC), summing to 16 min.", "r²SCAN single point with band energies, 6 runs (cell with vacuum): from 86 s (40 atoms, 25 k-points, bands at 20 k-points) to 3.4 min (64 atoms, 15 k-points, bands at 22 k-points) on 16 vCPUs (AMD EPYC), summing to 14 min.", "r²SCAN single point with band energies, 2 runs (8 atoms, bands at 1 k-point): 10 s (75 k-points) and 12 s (5×5×5 k-mesh) on 4 vCPUs (AMD EPYC).", "HSE06 single point with band energies (8 atoms, 75 k-points, bands at 3 k-points): 29 s on 16 vCPUs (Intel Xeon).", "HSE06 single point, 4 runs (cell with vacuum): from 6.9 min (24 atoms, 9 k-points) to 42 min (48 atoms, 6 k-points) on 16 vCPUs (AMD EPYC), summing to 96 min.", "HSE06 single point (48 atoms, 6 k-points, cell with vacuum): 32 min on 32 vCPUs (AMD EPYC).", "HSE06 single point, unfinished (48 atoms, 6 k-points, cell with vacuum): 5.0 h on 16 vCPUs (AMD EPYC).", "Together these used 144 vCPU-hours.", "These runs were for 8 cuts of its faces together."]}}